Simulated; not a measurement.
{"formula": "VSeS", "space_group": "R-3m", "property": "Bader charges", "method": {"name": "r²SCAN+rVV10, with Bader's analysis of the density", "program": "our DFT code", "known_error": "In our tests on over 100 crystals, our DFT code's and VASP's mean charges of an element differed by 0.01 e in the median, and by about 0.3 e at most, in perchlorates, where our DFT code's match a calculation with all the electrons."}, "notes": ["A Bader charge is not an oxidation state: in a salt it's usually smaller, and in an alloy it also counts how the atoms share the space.", "Our own script averages the atoms' charges, and gives any maximum of the density on a bond between two like atoms of a non-metal or metalloid to those atoms.", "Electrons between the atoms, as in an electride, count as an atom's unless the density has a maximum there.", "The remaining notes are on the crystal's structure and ground state.", "Without a U, r²SCAN+rVV10 can turn an insulating sulfide or selenide with moments into a metal, as r²SCAN did GaV₄S₈ in our tests, though most such metals had no gap in HSE06 either.", "r²SCAN+rVV10 can give a metal moments that are too large, or that the real one lacks, and can choose the wrong order."], "caution": "The crystal's structure or ground state is in some doubt; see the notes after the results.", "structure": {"cell": {"a": 3.328, "c": 36.158}, "sites": [["V", "6c", 0, 0, 0.0769], ["Se", "6c", 0, 0, 0.2119], ["S", "6c", 0, 0, 0.3731]], "relaxed_in": "r²SCAN+rVV10", "starting_structure": "a calculated one from the Alexandria database"}, "values": {"mean_charges_e": {"V": 1.49, "Se": -0.66, "S": -0.83}, "mean_basin_volumes_Å3": {"V": 9.1, "Se": 26.0, "S": 22.7}}, "ground_state": {"method": "r²SCAN+rVV10", "program": "our DFT code", "energy_above_hull_meV_per_atom": 43, "magnetic_order": "ferromagnetic", "kind_of_order_is_decided_in_this_method": false}, "notes_on_the_results": {"notes": ["The remaining notes are on the crystal's structure and ground state.", "The crystal's relaxation began in space group C2/m with 6 atoms in the primitive cell, and ended within 0.03 Å of the higher symmetry of space group R-3m.", "The magnetic order is undecided, since the lowest states are too close to rank with confidence."]}, "run_times": {"this_property": ["Our DFT code, r²SCAN+rVV10 single point with Bader charges (6 atoms, 900 k-points, spin-polarised): 31 s on 16 vCPUs (AMD EPYC)."]}}